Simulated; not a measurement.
{"material": "amorphous SiO₂/largely crystalline HfO₂ with an oxide layer of 75% Ho and 25% U", "family": "dipole layers between amorphous silica and largely crystalline hafnia", "design": {"dopant": "U", "codopant": "Ho", "share": 75}, "added_cations_1e14_per_cm2": {"Ho": 5.44, "U": 1.81}, "method": "Learned potentials made this structure. NEP89 quenched the two films, and PET-MAD relaxed them, and then, with every mass set to 25 u, melted the middle of the stack at 5000 K, held it at 3200 K for 4.5 ps, cooled it to 1400 K in 9 ps and then to 100 K, and relaxed it. r²SCAN in our DFT code at 500 eV (PAW, Γ point, dipole correction) then relaxed it for up to 12 steps, towards 0.12 eV/Å. Atoms tagged 0 stayed where the potentials put them, and those tagged 2 moved as one body. The undoped stacks' and crystalline oxides' values were calculated beforehand in our DFT code, with the same PAW files. A threshold shift is the vacuum step of a blank, which is the same stack with a layer of HfO₂, less this stack's. The learned potential is poor for open 4f shells, so it melted Y in place of Ho, and only the DFT relaxation tells the two apart. There Ho is trivalent, with its 4f electrons held in the core, so their levels are left out of the gap.", "check_against_measurements": "This method missed its check: for six elements, differences between mean shifts were 0.32 V off, where 0.25 was allowed and predicting no change gives 0.44. That supports a large change's direction, and not its size. The other quantities are unchecked. No measured shift was compared for Ho. No measured shift was compared for U.", "limits": "There is no silicon channel, gate metal or fixed charge, and the layer was put at the interface by hand. The potentials have no explicit long-range electrostatics. PET-MAD's energies favour large dipoles more than r²SCAN's do, so it probably exaggerates differences between layers. The slab's free faces can set its gap. The melt's height is fixed by an assumed volume for each oxide, which the added thickness mostly repeats.", "note": "This is one small glass. Its step scatters from glass to glass by 0.6 to 1.2 V, depending on the layer, so only the mean of many is a prediction. A state's shares are as our DFT code divides it among the atoms, and another division would give other shares.", "caution": "Some of these results are doubtful; see the notes after them.", "zero_of_the_shifts": "The blank only adds HfO₂ to HfO₂, which should shift nothing, yet its vacuum step lies 0.26 ± 0.05 V from that of the stack with no layer, for an unknown cause. So the zero of these shifts is unsure by about that much, and those from the blank were mostly more negative than the measured ones. This layer's mean shift is negative from the blank and positive from the stack with no layer, so the calculation doesn't show which way it moves a threshold.", "threshold_shift_of_all_cells_V": {"mean": -0.225, "standard_error": 0.073, "cells": 126, "mean_from_the_stack_with_no_layer": 0.042}, "r2SCAN": {"vacuum_step_hafnia_less_silica_eV": -0.232, "slab_gap_eV": 1.127, "highest_filled_state_shares": {"O": 0.95, "Si": 0.0, "Hf": 0.05, "Ho": 0.0, "U": 0.0}, "lowest_empty_state_shares": {"O": 0.09, "Si": 0.0, "Hf": 0.01, "Ho": 0.0, "U": 0.9}, "threshold_shift_V": -2.154, "largest_force_left_eV_per_angstrom": 0.202, "dopants": {"Ho": {"effective_coordination_number": 5.05, "oxygen_bond_angstrom": 2.23, "share_of_its_oxygens_on_Si": 0.52, "share_of_its_oxygens_on_Hf": 0.48}, "U": {"effective_coordination_number": 3.78, "oxygen_bond_angstrom": 1.937, "share_of_its_oxygens_on_Si": 0.11, "share_of_its_oxygens_on_Hf": 0.67}}, "Si_O_Si_bridges": 42, "oxygens_on_one_Si": 12, "O_O_bonds": 0}, "structure_from_the_learned_potentials": {"cell_angstrom": [10.5, 10.5, 30.0], "elements": "O Si Si Si O O O Si O O O Si Si O Si O Si Si Si O Si O O Si O O O Si Si O O O O O Si O O Si O O Si O O O O Si O O Si O O O O Si O Si O O O Si Si O O Si O O O O O O O O Hf O O Hf O O O O Hf O O Hf Hf O Hf O O O Hf O Hf O O O O O Hf O Hf O O O Hf O O Hf O O Hf Hf O O Hf O O O O Hf Hf O O O O Hf O Hf O O Hf O O O Hf O O O Hf O Hf O O Hf Ho U Ho O O O O O O Ho O Ho O O O Ho Ho U O O O O O", "tags": "11100011111001000110111001011001110001011000001100101011000001110010000121212211121221122211111221212111221211112122221122111122221211222222112111111111111111111111111", "positions_angstrom": [[3.072, 6.312, 16.163], [4.043, 2.73, 11.248], [6.731, 6.923, 9.288], [1.159, 3.825, 6.159], [6.919, 7.622, 6.175], [6.469, 1.469, 6.396], [10.007, 4.219, 10.09], [8.366, 4.359, 10.517], [0.718, 7.564, 15.267], [4.185, 7.076, 12.631], [3.811, 9.265, 11.471], [8.874, 3.632, 6.485], [10.361, 4.846, 8.66], [1.692, 8.215, 12.883], [3.841, 4.795, 5.963], [1.033, 4.197, 7.746], [7.846, 0.888, 7.074], [8.208, 1.217, 10.16], [3.294, 10.292, 10.342], [4.77, 3.497, 5.564], [5.825, 4.039, 13.229], [9.845, 0.98, 10.177], [0.561, 1.674, 17.049], [8.081, 8.376, 7.059], [1.217, 0.791, 8.396], [8.661, 4.787, 12.046], [1.856, 8.238, 7.577], [3.276, 8.428, 12.763], [0.464, 0.005, 9.567], [8.982, 2.022, 6.778], [10.392, 9.069, 9.029], [5.433, 3.036, 12.004], [5.962, 7.331, 10.645], [6.244, 5.529, 12.69], [2.26, 1.358, 7.293], [3.602, 4.779, 7.562], [3.718, 9.927, 8.786], [5.002, 9.576, 15.048], [2.317, 4.683, 5.371], [7.859, 2.851, 10.243], [3.102, 3.279, 13.932], [7.567, 8.204, 8.618], [1.594, 2.268, 6.144], [10.159, 4.002, 5.533], [4.715, 6.122, 5.641], [6.066, 3.047, 6.447], [1.253, 5.441, 11.865], [3.948, 1.237, 10.692], [0.318, 7.854, 8.052], [0.245, 6.421, 8.826], [0.875, 10.095, 14.603], [8.157, 9.908, 6.518], [9.547, 8.334, 13.423], [4.162, 3.597, 8.505], [7.627, 0.442, 11.413], [5.746, 7.04, 12.22], [7.372, 3.883, 5.923], [3.384, 2.216, 8.106], [7.768, 0.681, 8.659], [3.17, 9.232, 7.41], [5.41, 7.195, 6.651], [3.951, 3.842, 10.069], [7.6, 5.588, 9.749], [0.553, 8.618, 14.045], [5.585, 6.609, 8.166], [2.811, 0.039, 6.517], [1.687, 10.276, 10.606], [9.612, 7.793, 6.932], [8.996, 4.578, 7.807], [4.389, 8.449, 6.719], [5.712, 3.369, 8.019], [4.291, 10.43, 16.259], [4.242, 10.5, 24.201], [8.738, 5.273, 19.059], [5.714, 0.001, 22.816], [2.957, 0.082, 20.541], [2.95, 8.757, 24.573], [8.235, 6.999, 22.621], [1.804, 10.498, 18.796], [7.131, 9.631, 18.62], [0.473, 8.901, 19.084], [8.238, 3.5, 22.622], [5.91, 0.142, 14.255], [4.242, 3.5, 24.203], [6.826, 5.253, 23.107], [10.189, 5.26, 14.171], [0.438, 5.031, 19.159], [5.71, 7.001, 22.813], [0.143, 1.75, 24.624], [0.143, 8.751, 24.626], [4.564, 3.724, 18.506], [9.988, 3.332, 19.98], [8.003, 3.594, 20.43], [4.643, 0.674, 19.758], [1.593, 5.364, 20.944], [2.989, 0.001, 22.615], [5.39, 8.749, 24.629], [2.071, 8.748, 20.848], [9.494, 3.5, 24.204], [5.431, 4.759, 16.943], [1.576, 5.255, 23.102], [1.755, 1.582, 20.886], [6.955, 8.826, 21.049], [10.205, 2.465, 13.007], [1.58, 1.752, 23.1], [0.458, 7.003, 22.811], [3.754, 5.587, 18.843], [6.83, 1.75, 23.109], [3.364, 1.893, 14.66], [9.429, 0.885, 19.102], [5.374, 10.484, 18.071], [7.664, 4.846, 17.368], [5.714, 3.501, 22.816], [0.177, 5.209, 17.18], [1.578, 8.753, 23.099], [0.463, 0.002, 22.81], [0.141, 5.252, 24.626], [5.388, 5.252, 24.629], [5.745, 8.334, 15.825], [0.751, 1.936, 19.072], [9.492, 7.001, 24.203], [8.24, 10.494, 22.623], [6.846, 3.396, 14.236], [4.125, 2.247, 17.39], [1.821, 3.609, 18.759], [8.165, 10.36, 20.379], [2.987, 3.503, 22.619], [9.497, 10.498, 24.202], [8.201, 5.253, 24.577], [8.203, 1.753, 24.578], [1.102, 5.69, 15.598], [2.947, 5.256, 24.572], [9.663, 9.045, 20.48], [6.506, 3.646, 18.978], [6.828, 8.751, 23.106], [2.983, 7.01, 22.617], [0.462, 3.503, 22.811], [2.951, 1.753, 24.572], [4.239, 7.002, 24.202], [5.391, 1.75, 24.629], [2.809, 6.846, 20.433], [4.738, 7.339, 20.396], [8.201, 8.75, 24.579], [6.603, 7.057, 20.28], [7.992, 8.368, 16.793], [0.37, 4.045, 12.509], [2.105, 0.636, 15.992], [4.2, 8.566, 18.066], [6.798, 7.947, 13.044], [3.735, 9.109, 14.162], [9.878, 9.0, 17.527], [4.422, 4.204, 14.081], [8.34, 3.213, 16.733], [5.539, 2.099, 15.548], [6.607, 1.167, 17.118], [7.844, 9.919, 13.315], [2.814, 3.024, 12.311], [6.56, 6.875, 18.237], [8.304, 10.039, 15.455], [8.883, 1.089, 16.906], [8.37, 6.316, 13.748], [4.623, 6.824, 17.245], [1.829, 4.064, 14.465], [6.903, 5.229, 21.04], [7.959, 6.279, 15.914], [1.262, 7.038, 19.008], [7.353, 1.728, 20.904]]}, "structure_after_r2SCAN": {"cell_angstrom": [10.5, 10.5, 30.0], "elements": "O Si Si Si O O O Si O O O Si Si O Si O Si Si Si O Si O O Si O O O Si Si O O O O O Si O O Si O O Si O O O O Si O O Si O O O O Si O Si O O O Si Si O O Si O O O O O O O O Hf O O Hf O O O O Hf O O Hf Hf O Hf O O O Hf O Hf O O O O O Hf O Hf O O O Hf O O Hf O O Hf Hf O O Hf O O O O Hf Hf O O O O Hf O Hf O O Hf O O O Hf O O O Hf O Hf O O Hf Ho U Ho O O O O O O Ho O Ho O O O Ho Ho U O O O O O", "tags": "11100011111001000110111001011001110001011000001100101011000001110010000121212211121221122211111221212111221211112122221122111122221211222222112111111111111111111111111", "positions_angstrom": [[3.228, 6.528, 16.108], [4.063, 2.742, 11.232], [6.74, 6.913, 9.288], [1.159, 3.825, 6.159], [6.919, 7.622, 6.175], [6.469, 1.469, 6.396], [10.015, 4.206, 10.083], [8.372, 4.352, 10.526], [0.801, 7.693, 15.255], [4.174, 7.06, 12.6], [3.822, 9.292, 11.498], [8.874, 3.632, 6.485], [10.361, 4.846, 8.66], [1.679, 8.202, 12.818], [3.841, 4.795, 5.963], [1.033, 4.197, 7.746], [7.846, 0.888, 7.074], [8.208, 1.206, 10.168], [3.3, 10.296, 10.347], [4.77, 3.497, 5.564], [5.888, 3.987, 13.222], [9.842, 0.966, 10.173], [0.55, 1.562, 16.982], [8.081, 8.376, 7.059], [1.217, 0.791, 8.396], [8.673, 4.806, 12.041], [1.856, 8.238, 7.577], [3.266, 8.412, 12.753], [0.467, 0.002, 9.568], [8.982, 2.022, 6.778], [10.392, 9.069, 9.029], [5.464, 3.015, 11.978], [5.991, 7.304, 10.664], [6.233, 5.499, 12.71], [2.26, 1.358, 7.293], [3.602, 4.779, 7.562], [3.718, 9.927, 8.786], [4.946, 9.566, 15.078], [2.317, 4.683, 5.371], [7.872, 2.842, 10.25], [3.104, 3.235, 13.906], [7.567, 8.204, 8.618], [1.594, 2.268, 6.144], [10.159, 4.002, 5.533], [4.715, 6.122, 5.641], [6.066, 3.047, 6.447], [1.291, 5.556, 11.737], [3.945, 1.252, 10.675], [0.318, 7.854, 8.052], [0.245, 6.421, 8.826], [0.774, 10.165, 14.374], [8.157, 9.908, 6.518], [9.508, 8.289, 13.406], [4.162, 3.597, 8.505], [7.63, 0.424, 11.418], [5.748, 7.012, 12.238], [7.372, 3.883, 5.923], [3.384, 2.216, 8.106], [7.768, 0.681, 8.659], [3.17, 9.232, 7.41], [5.41, 7.195, 6.651], [3.965, 3.859, 10.061], [7.608, 5.573, 9.733], [0.526, 8.634, 13.96], [5.585, 6.609, 8.166], [2.811, 0.039, 6.517], [1.694, 10.275, 10.601], [9.612, 7.793, 6.932], [8.996, 4.578, 7.807], [4.389, 8.449, 6.719], [5.712, 3.369, 8.019], [4.222, 10.48, 16.254], [4.404, 10.395, 24.098], [8.834, 5.342, 18.985], [5.877, -0.104, 22.713], [3.078, 0.043, 20.41], [3.112, 8.653, 24.47], [8.397, 6.895, 22.519], [1.86, 10.42, 18.726], [7.311, 9.739, 18.476], [0.581, 8.8, 19.034], [8.4, 3.396, 22.52], [5.853, 0.075, 14.214], [4.405, 3.396, 24.101], [6.989, 5.149, 23.004], [10.342, 5.445, 14.079], [0.658, 4.934, 19.083], [5.872, 6.897, 22.711], [0.306, 1.646, 24.521], [0.305, 8.647, 24.523], [4.38, 3.618, 18.472], [10.078, 3.303, 19.793], [8.059, 3.461, 20.278], [4.562, 0.933, 19.382], [1.798, 5.264, 20.844], [3.151, -0.103, 22.512], [5.552, 8.645, 24.526], [2.266, 8.683, 20.755], [9.657, 3.396, 24.101], [5.511, 5.032, 16.961], [1.738, 5.15, 22.999], [1.816, 1.439, 20.811], [7.0, 8.733, 20.901], [10.307, 2.608, 13.004], [1.742, 1.648, 22.998], [0.621, 6.899, 22.708], [3.598, 5.503, 18.67], [6.992, 1.646, 23.006], [3.238, 1.771, 14.495], [9.484, 0.847, 19.082], [5.488, 10.394, 17.97], [7.704, 4.865, 17.356], [5.877, 3.397, 22.714], [0.532, 5.156, 17.117], [1.741, 8.648, 22.996], [0.626, -0.102, 22.707], [0.303, 5.148, 24.524], [5.55, 5.147, 24.527], [5.767, 8.472, 15.987], [0.81, 1.813, 18.984], [9.654, 6.897, 24.1], [8.403, 10.39, 22.52], [6.924, 3.329, 14.205], [4.071, 2.733, 16.88], [2.072, 3.399, 18.788], [8.278, 10.26, 20.328], [3.149, 3.398, 22.517], [9.659, 10.394, 24.1], [8.363, 5.149, 24.474], [8.366, 1.648, 24.475], [1.313, 5.823, 15.531], [3.109, 5.152, 24.47], [9.747, 8.919, 20.411], [6.461, 3.672, 18.895], [6.99, 8.647, 23.004], [3.145, 6.906, 22.514], [0.624, 3.399, 22.708], [3.113, 1.649, 24.469], [4.402, 6.898, 24.099], [5.553, 1.646, 24.526], [2.986, 6.771, 20.367], [5.005, 6.882, 20.132], [8.363, 8.646, 24.477], [6.932, 6.889, 20.194], [8.111, 8.348, 16.718], [0.458, 4.167, 12.454], [2.0, 0.54, 15.83], [4.198, 8.56, 18.253], [6.773, 7.922, 13.091], [3.7, 9.036, 14.195], [9.978, 8.93, 17.49], [4.505, 4.025, 14.126], [8.454, 3.213, 16.859], [5.471, 2.036, 15.367], [6.507, 1.237, 17.011], [7.812, 9.886, 13.32], [2.834, 3.095, 12.267], [6.803, 6.987, 18.17], [8.303, 10.069, 15.426], [8.812, 1.08, 16.942], [8.41, 6.305, 13.738], [4.734, 6.833, 17.393], [1.927, 4.163, 14.416], [7.105, 5.079, 20.975], [8.067, 6.263, 15.858], [1.348, 6.962, 19.008], [7.41, 1.624, 20.809]]}, "notes_on_the_results": {"known_limit": "Where our DFT code holds a lanthanide's 4f shell in the core, it uses pslibrary's PAW files with an added f projector. That projector was set by agreement with VASP, so a repeat in VASP isn't wholly independent. "}, "run_times": ["melt and quench of 2 cells with the learned potential PET-MAD, 64 runs (167 atoms): 2,405 to 5,706 s each on 4 vCPUs (AMD EPYC, Intel Xeon).", "r²SCAN relaxation in our DFT code, 128 runs (167 atoms): 357 to 2,439 s each on 16 vCPUs (AMD EPYC, Intel Xeon).", "HSE06 single point in our DFT code, 4 runs (167 atoms): 671 to 1,507 s each on 16 vCPUs (AMD EPYC, Intel Xeon)."]}